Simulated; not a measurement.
{"material": "CuPd(110) on ScPO₄(100) (zircon structure)", "family": "metal films on oxides and halides", "design": {"metal": "CuPd(110)", "substrate": "ScPO4(100)"}, "interface": "CuPd(110) on ScPO₄(100) (zircon structure)", "metal_structure": "caesium chloride", "model": "A clean film on a clean face, at 0 K. It is strained to a common cell with at least six of its atoms to a layer, and never to a smaller one or a multiple of that, even where the two lattices match, so it usually meets the face at many different sites. The work of adhesion is the work to part them, or twice the metal's surface energy if that is less. The contact angle follows from it by the Young–Dupré equation.", "method": "r²SCAN+rVV10 with PAW at 450 eV, in the DFT code. The learned potential PET-MAD searched for the face's reconstruction and the film's placing, and DFT relaxed the lowest that it found, with the ceramic's lower half held and the film's outer layers rigid. There is no dipole correction. Each material's crystal and surface energy, and an insulator's band edges, were calculated once beforehand, and aren't among this design's timed runs.", "check_against_measurements": {"summary": "The work of adhesion was compared with published wetting, mostly read at second hand (Harding 1970, Ogino 1973, Li 1992, Gladkikh 2015, and others). Nearly all is of liquid drops, whose works were divided by 0.78, the median ratio of the liquids' measured tensions to the calculated surface energies. On 46 pairs, changes were 0.73 J/m² off, against 0.84 for predicting none, but changes of substrate alone were no better than predicting none, and Fe, Co and Ni on silica came out about 1 J/m² too low. So the least change is supported only for a change of metal. A single contact angle, fitted to all pairs, does better, at 0.60. Pairs that reacted in the laboratory were left out, though some are allowed here, such as Ti on MgO. The angle was not scored, and the height and the barrier are unchecked. Three pairs that were found later, on Y₂O₃ and BaTiO₃, were missed by 0.4 to 0.6 J/m², and leave those figures nearly as they are. Only 16 of the listed crystals were compared, so the rest are unchecked, as are films of Sb, Bi and compounds.", "properties": {"work of adhesion": {"bar": "missed, with an error in a change of 0.73 J/m² where at most 0.45 was allowed, and 73% of signs right where 80% were needed", "least_change_taken_as_resolved": "0.8 J/m²"}}, "failed": {"a work of adhesion's change between two substrates": "an error in a change of 0.68 J/m², against a bar of 0.45 and 0.60 for predicting no change"}}, "warnings": ["The film is perfectly ordered, and none of its elements is let gather at a face. Its contact angle is only formal."], "work_of_adhesion_J_per_m2": 0.73, "work_to_part_J_per_m2": 0.73, "work_to_part_before_sides_relax_J_per_m2": 0.85, "work_to_part_by_PET_MAD_J_per_m2": 0.47, "given_back_as_sides_relax_J_per_m2": {"film": 0.02, "ceramic": 0.1}, "contact_angle_degrees": 129, "metal_surface_energy_J_per_m2": 1.95, "ceramic_surface_energy_mean_of_both_faces_J_per_m2": 0.94, "first_layer_above_highest_ceramic_atom_angstrom": 2.01, "first_layer_to_nearest_ceramic_atom": {"Cu–O": {"least_angstrom": 2.03, "mean_angstrom": 2.72, "film_atoms": 6, "film_atoms_near_the_least": 3, "near_means_within_angstrom": 0.35}, "Cu–Sc": {"least_angstrom": 3.24, "mean_angstrom": 3.63, "film_atoms": 6, "film_atoms_near_the_least": 3, "near_means_within_angstrom": 0.35}, "Cu–P": {"least_angstrom": 3.2, "mean_angstrom": 3.61, "film_atoms": 6, "film_atoms_near_the_least": 3, "near_means_within_angstrom": 0.35}, "Pd–O": {"least_angstrom": 2.3, "mean_angstrom": 2.73, "film_atoms": 6, "film_atoms_near_the_least": 1, "near_means_within_angstrom": 0.35}, "Pd–Sc": {"least_angstrom": 3.29, "mean_angstrom": 3.65, "film_atoms": 6, "film_atoms_near_the_least": 3, "near_means_within_angstrom": 0.35}, "Pd–P": {"least_angstrom": 3.34, "mean_angstrom": 3.67, "film_atoms": 6, "film_atoms_near_the_least": 3, "near_means_within_angstrom": 0.35}}, "in_the_top_angstrom_of_a_cell_of_the_bare_face": "2 O", "area_angstrom2": 76.0, "film_principal_strains": [0.0434, -0.024], "angle_as_laid_between_film_shortest_in_plane_bond_and_face_shortest_repeat_degrees": 56.5, "k_mesh": [4, 2, 1], "electron_barrier_with_HSE06_edges_eV": 2.37, "ceramic_HSE06_gap_on_its_mesh_eV": 6.75, "barrier_range_over_the_middle_atoms_eV": 0.19, "barrier_definition": "The bulk's HSE06 conduction edge, lined up on the electrostatic potential at the slab's middle atoms, less the slab's r²SCAN+rVV10 Fermi level. The range is the span of those atoms' line-ups. That span is between single sites of a thin, relaxed slab, and isn't the mean's error. In 173 test designs the innermost atoms alone moved the mean by at most about 0.25 eV.", "bulk_HSE06_and_r2SCAN_edges_seconds_on_16_CPUs": 99, "crystals": ["ScPO₄ is indexed in I41/amd, with a = 6.565 Å, c = 5.790 Å, as DFT relaxed it. It started from the Crystallography Open Database's entry 9001949, which PET-MAD relaxed first.", "CuPd is indexed in Pm-3m, with a = 2.966 Å, as DFT relaxed it. It started from the Crystallography Open Database's entry 9008813, which PET-MAD relaxed first."], "structure_relaxed_by_PET_MAD": {"cell_angstrom": [[5.79, 0.0, 0.0], [0.0, 13.13, 0.0], [0.0, 0.0, 28.327]], "elements": ["O", "O", "O", "O", "Sc", "Sc", "Sc", "Sc", "P", "P", "O", "O", "P", "P", "O", "O", "O", "O", "O", "O", "O", "O", "O", "O", "O", "O", "O", "O", "Sc", "Sc", "Sc", "Sc", "P", "P", "P", "P", "O", "O", "O", "O", "O", "O", "O", "O", "O", "O", "O", "O", "O", "O", "O", "O", "Sc", "Sc", "Sc", "Sc", "P", "P", "P", "P", "O", "O", "O", "O", "O", "O", "O", "O", "O", "O", "O", "O", "Pd", "Pd", "Pd", "Pd", "Pd", "Pd", "Cu", "Cu", "Cu", "Cu", "Cu", "Cu", "Pd", "Pd", "Pd", "Pd", "Pd", "Pd", "Cu", "Cu", "Cu", "Cu", "Cu", "Cu", "Pd", "Pd", "Pd", "Pd", "Pd", "Pd", "Cu", "Cu", "Cu", "Cu", "Cu", "Cu", "Pd", "Pd", "Pd", "Pd", "Pd", "Pd", "Cu", "Cu", "Cu", "Cu", "Cu", "Cu"], "positions_angstrom": [[3.948, 0.001, 5.501], [3.948, 6.566, 5.501], [3.288, 3.282, 5.5], [3.288, 9.847, 5.5], [1.54, 3.284, 6.745], [1.54, 9.849, 6.745], [5.697, 0.0, 6.744], [5.697, 6.565, 6.744], [2.901, 0.0, 6.591], [2.901, 6.565, 6.591], [1.876, 5.397, 6.571], [1.876, 11.962, 6.571], [4.336, 3.283, 6.59], [4.336, 9.848, 6.59], [1.878, 1.169, 6.576], [1.878, 7.734, 6.576], [5.36, 2.115, 6.573], [5.36, 8.68, 6.573], [5.359, 4.452, 6.573], [5.359, 11.017, 6.573], [3.805, 13.128, 7.872], [3.805, 6.563, 7.872], [3.431, 3.284, 7.872], [3.431, 9.849, 7.872], [0.467, 13.129, 8.785], [0.467, 6.564, 8.785], [0.98, 3.283, 8.785], [0.98, 9.848, 8.785], [4.342, 0.0, 9.972], [4.342, 6.565, 9.972], [2.895, 3.282, 9.972], [2.895, 9.848, 9.972], [5.79, 3.282, 9.972], [5.79, 9.848, 9.972], [1.447, 0.0, 9.972], [1.447, 6.565, 9.972], [4.815, 4.47, 9.972], [4.815, 11.035, 9.972], [2.422, 5.378, 9.972], [2.422, 11.943, 9.972], [4.815, 2.095, 9.972], [4.815, 8.66, 9.972], [2.422, 1.187, 9.972], [2.422, 7.752, 9.972], [0.969, 3.281, 11.179], [0.97, 9.849, 11.174], [0.477, 0.008, 11.177], [0.477, 6.56, 11.176], [3.406, 3.274, 12.117], [3.407, 9.847, 12.078], [3.83, 13.153, 12.114], [3.83, 6.553, 12.111], [1.494, 3.283, 13.237], [1.48, 9.846, 13.218], [5.752, 13.121, 13.226], [5.749, 6.576, 13.228], [2.885, 13.116, 13.335], [2.887, 6.577, 13.336], [4.364, 3.284, 13.327], [4.338, 9.849, 13.312], [1.899, 1.176, 13.396], [1.874, 7.742, 13.325], [5.358, 2.103, 13.363], [5.343, 8.675, 13.342], [1.897, 5.389, 13.382], [1.873, 11.952, 13.317], [5.357, 4.464, 13.345], [5.341, 11.025, 13.338], [3.894, 13.054, 14.488], [3.893, 6.634, 14.488], [3.362, 3.294, 14.487], [3.309, 9.848, 14.436], [5.223, 18.754, 16.546], [5.23, 14.382, 16.541], [5.204, 23.118, 16.542], [2.24, 18.735, 16.557], [2.236, 14.386, 16.554], [2.271, 23.124, 16.521], [3.726, 20.92, 16.462], [3.749, 16.57, 16.468], [3.732, 12.231, 16.442], [6.635, 20.952, 16.485], [6.603, 16.577, 16.519], [6.63, 12.192, 16.496], [5.18, 20.776, 18.603], [5.154, 16.388, 18.612], [5.17, 12.009, 18.597], [2.291, 20.765, 18.609], [2.293, 16.391, 18.61], [2.303, 12.011, 18.6], [3.73, 18.557, 18.617], [3.732, 14.174, 18.61], [3.734, 22.923, 18.618], [6.62, 18.547, 18.633], [6.624, 14.175, 18.638], [6.65, 22.942, 18.604], [5.181, 18.82, 20.73], [5.181, 14.443, 20.73], [5.181, 23.197, 20.73], [2.286, 18.82, 20.73], [2.286, 14.443, 20.73], [2.286, 23.197, 20.73], [3.734, 21.008, 20.73], [3.734, 16.632, 20.73], [3.734, 12.255, 20.73], [6.629, 21.008, 20.73], [6.629, 16.632, 20.73], [6.629, 12.255, 20.73], [5.181, 21.008, 22.827], [5.181, 16.632, 22.827], [5.181, 12.255, 22.827], [2.286, 21.008, 22.827], [2.286, 16.632, 22.827], [2.286, 12.255, 22.827], [3.734, 18.82, 22.827], [3.734, 14.443, 22.827], [3.734, 23.197, 22.827], [6.629, 18.82, 22.827], [6.629, 14.443, 22.827], [6.629, 23.197, 22.827]]}, "structure_relaxed_by_DFT": {"cell_angstrom": [[5.79, 0.0, 0.0], [0.0, 13.13, 0.0], [0.0, 0.0, 28.327]], "elements": ["O", "O", "O", "O", "Sc", "Sc", "Sc", "Sc", "P", "P", "O", "O", "P", "P", "O", "O", "O", "O", "O", "O", "O", "O", "O", "O", "O", "O", "O", "O", "Sc", "Sc", "Sc", "Sc", "P", "P", "P", "P", "O", "O", "O", "O", "O", "O", "O", "O", "O", "O", "O", "O", "O", "O", "O", "O", "Sc", "Sc", "Sc", "Sc", "P", "P", "P", "P", "O", "O", "O", "O", "O", "O", "O", "O", "O", "O", "O", "O", "Pd", "Pd", "Pd", "Pd", "Pd", "Pd", "Cu", "Cu", "Cu", "Cu", "Cu", "Cu", "Pd", "Pd", "Pd", "Pd", "Pd", "Pd", "Cu", "Cu", "Cu", "Cu", "Cu", "Cu", "Pd", "Pd", "Pd", "Pd", "Pd", "Pd", "Cu", "Cu", "Cu", "Cu", "Cu", "Cu", "Pd", "Pd", "Pd", "Pd", "Pd", "Pd", "Cu", "Cu", "Cu", "Cu", "Cu", "Cu"], "positions_angstrom": [[3.948, 0.001, 5.501], [3.948, 6.566, 5.501], [3.288, 3.282, 5.5], [3.288, 9.847, 5.5], [1.54, 3.284, 6.745], [1.54, 9.849, 6.745], [5.697, 0.0, 6.744], [5.697, 6.565, 6.744], [2.901, 0.0, 6.591], [2.901, 6.565, 6.591], [1.876, 5.397, 6.571], [1.876, 11.962, 6.571], [4.336, 3.283, 6.59], [4.336, 9.848, 6.59], [1.878, 1.169, 6.576], [1.878, 7.734, 6.576], [5.36, 2.115, 6.573], [5.36, 8.68, 6.573], [5.359, 4.452, 6.573], [5.359, 11.017, 6.573], [3.805, 13.128, 7.872], [3.805, 6.563, 7.872], [3.431, 3.284, 7.872], [3.431, 9.849, 7.872], [0.467, 13.129, 8.785], [0.467, 6.564, 8.785], [0.98, 3.283, 8.785], [0.98, 9.848, 8.785], [4.342, 0.0, 9.972], [4.342, 6.565, 9.972], [2.895, 3.282, 9.972], [2.895, 9.848, 9.972], [5.79, 3.282, 9.972], [5.79, 9.848, 9.972], [1.447, 0.0, 9.972], [1.447, 6.565, 9.972], [4.815, 4.47, 9.972], [4.815, 11.035, 9.972], [2.422, 5.378, 9.972], [2.422, 11.943, 9.972], [4.815, 2.095, 9.972], [4.815, 8.66, 9.972], [2.422, 1.187, 9.972], [2.422, 7.752, 9.972], [0.98, 3.282, 11.162], [0.979, 9.848, 11.158], [0.468, 0.007, 11.161], [0.468, 6.56, 11.161], [3.397, 3.282, 12.064], [3.399, 9.85, 12.032], [3.835, 13.146, 12.064], [3.835, 6.556, 12.065], [1.498, 3.287, 13.26], [1.48, 9.85, 13.242], [5.744, 13.125, 13.256], [5.744, 6.575, 13.255], [2.881, 13.116, 13.28], [2.882, 6.584, 13.282], [4.363, 3.286, 13.27], [4.342, 9.85, 13.256], [1.903, 1.178, 13.329], [1.871, 7.749, 13.268], [5.351, 2.103, 13.292], [5.339, 8.674, 13.276], [1.902, 5.394, 13.325], [1.871, 11.952, 13.266], [5.354, 4.467, 13.283], [5.34, 11.026, 13.275], [3.89, 13.05, 14.428], [3.889, 6.649, 14.432], [3.361, 3.294, 14.424], [3.314, 9.85, 14.38], [5.239, 18.68, 16.46], [5.241, 14.314, 16.468], [5.213, 23.062, 16.484], [2.242, 18.66, 16.488], [2.239, 14.332, 16.487], [2.275, 23.061, 16.432], [3.744, 20.825, 16.407], [3.763, 16.493, 16.413], [3.744, 12.174, 16.4], [6.634, 20.878, 16.418], [6.604, 16.499, 16.426], [6.632, 12.118, 16.416], [5.179, 20.872, 18.522], [5.166, 16.483, 18.526], [5.176, 12.098, 18.52], [2.3, 20.857, 18.521], [2.299, 16.485, 18.521], [2.303, 12.107, 18.516], [3.742, 18.668, 18.532], [3.739, 14.281, 18.532], [3.726, 23.036, 18.538], [6.625, 18.665, 18.554], [6.628, 14.288, 18.558], [6.664, 23.046, 18.523], [5.185, 18.8, 20.632], [5.185, 14.423, 20.632], [5.185, 23.176, 20.632], [2.29, 18.8, 20.632], [2.29, 14.423, 20.632], [2.29, 23.176, 20.632], [3.738, 20.988, 20.632], [3.738, 16.611, 20.632], [3.738, 12.234, 20.632], [6.633, 20.988, 20.632], [6.633, 16.611, 20.632], [6.633, 12.234, 20.632], [5.185, 20.988, 22.729], [5.185, 16.611, 22.729], [5.185, 12.234, 22.729], [2.29, 20.988, 22.729], [2.29, 16.611, 22.729], [2.29, 12.234, 22.729], [3.738, 18.8, 22.729], [3.738, 14.423, 22.729], [3.738, 23.176, 22.729], [6.633, 18.8, 22.729], [6.633, 14.423, 22.729], [6.633, 23.176, 22.729]]}, "run_times": ["search of a film's placings with PET-MAD (120 atoms): 91 s on 16 vCPUs (AMD EPYC).", "r²SCAN+rVV10 relaxation of a slab, 5 runs (48 to 120 atoms): 70 to 413 s each on 16 vCPUs (Intel Xeon).", "r²SCAN+rVV10 levels of a slab (120 atoms): 112 s on 16 vCPUs (AMD EPYC)."]}